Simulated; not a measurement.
{"fragment": "H2", "formula": "H2", "covered_by": "CH2CHCH2*, 3 in the cell, or 2.7 a nm²", "face": "Mo(321)", "about": "Part of a network of reactions for the thermal atomic layer deposition of Mo on itself. The slab was cut from the crystal at rev-vdW-DF2's lattice (a = 3.149 Å), and is 8.2 Å thick, with its lowest 45% of atoms held. It has narrow (110) terraces, between close-packed steps. In rev-vdW-DF2's tests of this slab with Cl, CO and an adatom, a finer k-mesh than the energies' moved an energy of adsorption by up to 0.02 eV (0.9%), a wider cell (where the site was the same) by 0.010 eV (0.5%), and more held layers by 0.007 eV (0.4%), where the percentages are of those energies' mean size.", "method": "Plane-wave PAW DFT in our DFT code. rev-vdW-DF2 made the structures and vibrations, from starts that learned potentials proposed, and r²SCAN+rVV10, optB88-vdW and RPBE are single points on those structures. optB88-vdW is close kin to rev-vdW-DF2, so their agreement shows little. RPBE has no dispersion, so it binds large fragments too weakly, to the slab and to each other. A star marks what is adsorbed. Energies are electronic, with no zero-point energy unless they say so. PET-MAD ran with D3 dispersion. The slab is Mo66, with its lowest 30 atoms held, in a cell of 1.11 nm² by 25 Å, with a dipole correction. Its k-mesh is 2×2 shifted for structures and 3×3 for energies, which are extrapolated from a Gaussian smearing of 0.2 eV. Each energy had a search for lower electronic states. rev-vdW-DF2's also tested for a magnet, and the other methods have spin only where it found one. In a bond or a structure the slab's atoms are marked (s) and the layer's (l), and z is from the slab's highest atom under the layer alone. Atoms count as bonded within 1.22 times the sum of their covalent radii plus 0.1 Å, and hollows of different stacking aren't told apart. Wavenumbers are with the slab held still, so by the reduced mass the stretch of a bond to one of its atoms is too low, by up to about half where that atom is much the lighter. The layer is held still too, so the stretch of a heavy atom's bond to one of its light atoms can be several times too low. The layer's copies are spectators, and whatever the equation names is added to them. Every structure has that same count, which stay whole on the slab but are arranged anew, and its energy is taken against the layer alone, as its own search arranged it, which needn't be the lowest way. What is added can squeeze the spectators into the rest of a small cell, which can cost more than on a wide face at this coverage. Only a metal atom that is added, bare or in a complex, may bond to spectators, and not if one of its ligands is their like. Any other bond to one counts as another species, and so as another step. Whether such a layer would form, or last at a process's temperature, isn't tested here.", "the_layer_alone_in_rev-vdW-DF2": {"copies_by_their_bonds": {"C to 1 Mo; C to 2 Mo; C to 3 Mo; H to 1 Mo (×2)": 3}}, "known_errors": ["Against 9 binding energies of H, O and small molecules on Ru, Rh and Ir, derived from measurements, the mean absolute error was 0.33 eV (29% of the mean size) in rev-vdW-DF2, 0.49 (43%) in r²SCAN+rVV10, 0.33 (29%) in optB88-vdW and 0.29 (25%) in RPBE. In rev-vdW-DF2, all of them were too strong. RPBE's error is mostly that of NH₃ and two alkanes, which it binds too weakly or not at all. In rev-vdW-DF2, 7 differences between them of over 0.2 eV (0.61 on average) were 25% off, and 100% had the right sign. So rev-vdW-DF2 missed our pass mark (0.2 eV and 25%, with differences under 50% off and 85% right in sign). Trends between faces are barely tested. No measured case had a halogen, a precursor or a large ligand, or was on Mo or a compound.", "That check is of clean faces. Among spectators only two values were checked, water's binding among O on Ru and CO's barrier to burning among O on Rh (with 0.44 of a layer, against the measured 0.5), and the mean absolute error was 0.18 eV (20% of the mean size) in rev-vdW-DF2, 0.33 (37%) in r²SCAN+rVV10, 0.18 (21%) in optB88-vdW and 0.27 (30%) in RPBE. These are too few for a pass.", "A lower arrangement may exist. A fragment that is no step's reactant has seldom had such a start.", "Of 161 random states and tops on covered faces, a search twice as long from another seed found one lower by over 0.1 eV for 29 (18%), by 1.12 eV at most, and only a higher one for 25. It found one for 1 of the 2 that had none.", "In 14 random cases with no spin in the narrower cells, VASP's r²SCAN+rVV10 gave the saddles' heights over their two ends within 0.008 eV of this program's on average (1.0% of their mean size), and 0.04 eV at worst."], "search": "The learned potential PET-MAD relaxed 56 starts, and then 32 changes to the lowest. The starts brought the free molecule down onto the layer or into a hole in it, or took its poses from the clean face, so a lower form may lie behind a barrier. Some were set aside, as it broke up (3 starts). Another learned potential relaxed the lowest again. DFT relaxed 5 of the proposed structures.", "reaction": "H2(g) → H2*", "its_energy_eV": {"covered": {"rev-vdW-DF2": -0.22, "r²SCAN+rVV10": -0.29, "optB88-vdW": -0.26, "RPBE": -0.04, "range": "0.25 eV, 123% of their mean size (0.07 eV without RPBE)", "signs": "agree"}, "clean": {"rev-vdW-DF2": -0.44, "r²SCAN+rVV10": -0.57, "optB88-vdW": -0.41, "RPBE": -0.27}}, "rise_from_the_clean_face_eV": {"rev-vdW-DF2": 0.22, "r²SCAN+rVV10": 0.28, "optB88-vdW": 0.14, "RPBE": 0.24, "range": "0.14 eV, 64% of their mean size (0.14 eV without RPBE)", "signs": "agree"}, "entrance": "PET-MAD pressed the molecule through the layer onto the slab and lifted it off in several ways, and DFT relaxed only the highest point of the lowest one or two, with the height of its centre held and springs that keep its bonds from stretching far, which can raise it. A point whose layer then moved by over 0.8 Å is passed over, so the easiest way in may be lower. It lay 4.5 Å from the slab, and at -0.05 eV against the free molecule in rev-vdW-DF2. So no clear barrier over the gas was seen, but the potential may hide one further in.", "in_rev-vdW-DF2": {"bonded": "H to 1 Mo (×2)", "bonded_on_the_clean_face": "H to 1 Mo (×2)", "bonds_to_the_slab_Å": {"H1–Mo(s)": [1.92], "H2–Mo(s)": [1.93]}, "own_bonds_Å": {"H1–H2": 0.86}, "bader_charge_e": -0.16, "bader_charges_e": {"H1": -0.09, "H2": -0.07}, "work_function_eV": {"the_layer_alone": 3.6, "with_it": 3.68}, "wavenumbers_cm-1": "192 253 325 823 1452 2700", "to_the_nearest_spectators_Å": ["H2–H(l) 2.85", "H1–H(l) 3.21", "H2–H(l) 3.39"], "structure_Å": "H1 0.00 0.00 1.04; H2 0.32 -0.77 0.87; Mo(s) 0.51 0.15 -0.81; H(l) 2.64 -2.40 1.21; H(l) 2.26 1.57 2.69; H(l) -1.09 -3.37 2.54"}, "doubts": ["Some of these results are doubtful; see the notes after them."], "notes_on_the_results": {"doubts": ["On PET-MAD 8 of 40 starts of H2* on the clean face broke up, so it may split as it lands. Its state is only the lowest that stayed whole."]}, "run_times": ["a search for a fragment's layers with the learned potential PET-MAD (162 atoms): 6,556 s on 16 vCPUs (AMD EPYC).", "anneals by molecular dynamics, and relaxations with a learned potential, and not DFT (90 atoms): 117 s on one shared H100.", "relaxations with a learned potential, and not DFT, 2 runs (90 to 92 atoms): 1 s each on one shared H100.", "rev-vdW-DF2 relaxation of a slab in our DFT code, 9 runs (90 to 92 atoms): 115 to 466 s each on 16 vCPUs (AMD EPYC, Intel Xeon).", "rev-vdW-DF2 single point on a slab in our DFT code, with a search for lower electronic states, 6 runs (90 to 92 atoms): 62 to 850 s each on 16 vCPUs (AMD EPYC, Intel Xeon).", "a search for a fragment's poses with the learned potential PET-MAD (68 atoms): 191 s on 16 vCPUs (AMD EPYC).", "a search for a fragment's poses among spectators with the learned potential PET-MAD (92 atoms): 890 s on 16 vCPUs (Intel Xeon).", "r²SCAN+rVV10 single point on a slab in our DFT code, with a search for lower electronic states, 4 runs (90 to 92 atoms): 141 to 389 s each on 16 vCPUs (AMD EPYC, Intel Xeon).", "optB88-vdW single point on a slab in our DFT code, with a search for lower electronic states, 4 runs (90 to 92 atoms): 55 to 207 s each on 16 vCPUs (AMD EPYC, Intel Xeon).", "RPBE single point on a slab in our DFT code, with a search for lower electronic states, 4 runs (90 to 92 atoms): 45 to 71 s each on 16 vCPUs (AMD EPYC).", "rev-vdW-DF2 force constants of an adsorbate by finite differences in our DFT code (92 atoms): 630 s on 16 vCPUs (Intel Xeon).", "rev-vdW-DF2 relaxation with a molecule's height held in our DFT code, with the learned potential PET-MAD choosing the steps, 2 runs (92 atoms): 65 to 181 s each on 16 vCPUs (AMD EPYC, Intel Xeon)."]}